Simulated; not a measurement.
{"material": "amorphous Be₀.₈Al₀.₂O₁.₁ on InGaAs₂", "family": "amorphous insulators on silicon, germanium and other cubic channels", "design": {"channel": "InGaAs2", "host": "Be", "guest": "Al", "share": 0.2, "nitrogen": 0}, "what": "one periodic stack of amorphous Be₀.₈Al₀.₂O₁.₁ and InGaAs₂(001), with two interfaces", "formula": "Al18Be72Ga24In24As40O111", "method": "A stack is periodic, with two abrupt interfaces on InGaAs₂(001), and has no native oxide, interlayer, hydrogen or fixed charge. Both of the channel's faces end in Ga and In. The insulator has just enough extra anions to take the electrons of the faces' cut bonds. The channel is an unstrained, ordered cell of eight atoms, and not a random alloy. The insulator was melted and quenched between the faces by the learned potential PET-MAD, with every mass set to 25 u, under restraints that keep the channel whole, its back bonds free of anions, the anions apart and the film unpolarised. Then r²SCAN relaxed it for up to about eight steps at one k-point, with the channel's inner planes held, and lined up the two sides by the potentials at their atoms. The insulator's edges are medians over 6 cells of the glass alone, which PET-MAD quenched and r²SCAN relaxed. They are from PBE0 with 1/ε∞ of exact exchange, in one snapshot of PET-MAD's zero-point and 300 K vibrations. The channel's edges are HSE06's at r²SCAN's lattice, with the valence edge raised as spin–orbit coupling raises r²SCAN's. The code is our DFT code, but for the channel's lattice and spin–orbit shift and the glass's ε∞, which are VASP's.", "check_against_measurements": {"summary": "This method failed its check, against internal photoemission from one group on 12 channels and photoemission from seven groups on silicon. Between channels, a change in the insulator's conduction edge over the channel's valence edge was 0.68 eV off (root mean square), where 0.5 was allowed and predicting no change gives 0.70. A change of insulator was 0.69 eV off for electrons, against 0.64, and 0.87 for holes, against 0.92. Without silica, both were about twice as far off as predicting no change. Against internal photoemission, the conduction edges of insulators other than silica lay 0.5 eV too low on silicon, on average, and 0.5 eV too high on germanium. Barriers for holes were 0.7 eV too high on average, and Al₂O₃'s and HfO₂'s on silicon 0.9 to 2.3 eV too high. Nine of the alloy channels weren't compared, SiGe among them. The channel's gap, which the barrier for electrons subtracts, is unchecked, as are the density, the permittivity and the bonds.", "properties": {}}, "caveats": ["The potential feels no long-range field, and it sets where the ions near the interface end up, and so the interface's dipole. Melting eight pairs again in r²SCAN moved their mean barriers by up to 0.7 eV, and the standard errors leave that out.", "A stack has a gap if r²SCAN gives it over 0.3 eV at its one k-point. The others are averaged in, and the mean is unsound if they are the majority.", "By our own rule, a cell is partly crystallised if its cations' strongest Bragg peak is over half a perfect crystal's. Glassy ones have 0.15 to 0.4 of it, and some lie between.", "The hybrid's gaps of these glasses can miss those of real films by about 2 eV either way. Silica's is 9.9 eV against a measured 8.9 (Afanas'ev and Stesmans, 2000)."], "this_stack": {"electron_barrier_ev": 4.071, "hole_barrier_ev": 3.41, "r2scan_gap_at_one_k_point_ev": 1.436}, "mean_of_all_stacks": {"electron_barrier_ev": 3.796, "hole_barrier_ev": 3.685, "percent_with_a_gap": 100.0}, "partly_crystallised": false, "strongest_bragg_peak_of_the_cations": 0.114, "mean_atom_of_the_channel_faces": {"bonds_to_insulator_anions": 2.188, "bonds_to_insulator_cations": 0.438, "bonds_along_the_face": 0.0, "share_with_under_four_bonds": 0.0}, "largest_force_left_ev_angstrom": 0.121, "quench_ps": 14.4, "structure_from_learned_potential": {"lattice_angstrom": [[11.782, 0.0, 0.0], [0.0, 11.782, 0.0], [0.0, 0.0, 30.717]], "sites_fractional": [["Ga", 0.9797, 0.9824, 0.4794], ["In", 0.284, 0.2913, 0.5051], ["Ga", 0.0155, 0.5172, 0.4696], ["In", 0.2301, 0.7356, 0.4758], ["Ga", 0.5136, 0.0154, 0.4749], ["In", 0.7282, 0.2369, 0.471], ["Ga", 0.4844, 0.5072, 0.4751], ["In", 0.7652, 0.7736, 0.4825], ["As", 0.1301, 0.3699, 0.4357], ["As", 0.3877, 0.1492, 0.4375], ["As", 0.1138, 0.8832, 0.4314], ["As", 0.3821, 0.6356, 0.4281], ["As", 0.6087, 0.3831, 0.4293], ["As", 0.8936, 0.1329, 0.4313], ["As", 0.6146, 0.8729, 0.4317], ["As", 0.8841, 0.6422, 0.43], ["Ga", 0.0115, 0.2587, 0.3843], ["In", 0.2602, 0.0148, 0.3866], ["Ga", 0.0017, 0.7567, 0.3819], ["In", 0.2473, 0.4971, 0.3839], ["Ga", 0.4982, 0.25, 0.3824], ["In", 0.753, 0.0027, 0.3843], ["Ga", 0.5022, 0.7544, 0.3817], ["In", 0.7543, 0.5063, 0.3839], ["As", 0.1151, 0.125, 0.3356], ["As", 0.385, 0.375, 0.3356], ["As", 0.1151, 0.625, 0.3356], ["As", 0.385, 0.875, 0.3356], ["As", 0.6151, 0.125, 0.3356], ["As", 0.885, 0.375, 0.3356], ["As", 0.6151, 0.625, 0.3356], ["As", 0.885, 0.875, 0.3356], ["Ga", 0.0, 0.0, 0.2877], ["In", 0.25, 0.25, 0.2877], ["Ga", 0.0, 0.5, 0.2877], ["In", 0.25, 0.75, 0.2877], ["Ga", 0.5, 0.0, 0.2877], ["In", 0.75, 0.25, 0.2877], ["Ga", 0.5, 0.5, 0.2877], ["In", 0.75, 0.75, 0.2877], ["As", 0.1151, 0.375, 0.2397], ["As", 0.385, 0.125, 0.2397], ["As", 0.1151, 0.875, 0.2397], ["As", 0.385, 0.625, 0.2397], ["As", 0.6151, 0.375, 0.2397], ["As", 0.885, 0.125, 0.2397], ["As", 0.6151, 0.875, 0.2397], ["As", 0.885, 0.625, 0.2397], ["Ga", 0.0, 0.25, 0.1918], ["In", 0.25, 0.0, 0.1918], ["Ga", 0.0, 0.75, 0.1918], ["In", 0.25, 0.5, 0.1918], ["Ga", 0.5, 0.25, 0.1918], ["In", 0.75, 0.0, 0.1918], ["Ga", 0.5, 0.75, 0.1918], ["In", 0.75, 0.5, 0.1918], ["As", 0.1151, 0.125, 0.1438], ["As", 0.385, 0.375, 0.1438], ["As", 0.1151, 0.625, 0.1438], ["As", 0.385, 0.875, 0.1438], ["As", 0.6151, 0.125, 0.1438], ["As", 0.885, 0.375, 0.1438], ["As", 0.6151, 0.625, 0.1438], ["As", 0.885, 0.875, 0.1438], ["Ga", 0.0024, 0.9993, 0.0953], ["In", 0.2477, 0.2498, 0.0958], ["Ga", 0.0027, 0.5034, 0.0997], ["In", 0.2567, 0.7434, 0.0947], ["Ga", 0.5015, 0.9892, 0.0935], ["In", 0.7542, 0.2428, 0.0975], ["Ga", 0.5002, 0.4982, 0.1003], ["In", 0.7406, 0.7609, 0.0959], ["As", 0.1172, 0.3893, 0.0507], ["As", 0.3778, 0.1147, 0.0474], ["As", 0.1217, 0.873, 0.0465], ["As", 0.4017, 0.6155, 0.0492], ["As", 0.6106, 0.3703, 0.0546], ["As", 0.881, 0.1197, 0.0473], ["As", 0.6178, 0.875, 0.0393], ["As", 0.8905, 0.6344, 0.0561], ["Ga", 0.9799, 0.2749, 0.0118], ["In", 0.2544, 0.9917, 0.9931], ["Ga", 0.9623, 0.7859, 0.0073], ["In", 0.2708, 0.4873, 0.0015], ["Ga", 0.4789, 0.2625, 0.0093], ["In", 0.7402, 0.0267, 0.9873], ["Ga", 0.5572, 0.6903, 0.9988], ["In", 0.764, 0.4921, 0.0179], ["Be", 0.3754, 0.0706, 0.5665], ["O", 0.991, 0.8349, 0.7614], ["Be", 0.5282, 0.6819, 0.906], ["O", 0.0258, 0.0373, 0.6316], ["O", 0.6429, 0.8323, 0.8307], ["Be", 0.5293, 0.3996, 0.631], ["Be", 0.1114, 0.6571, 0.5445], ["O", 0.177, 0.1537, 0.5086], ["O", 0.1356, 0.6918, 0.8099], ["O", 0.418, 0.3162, 0.6283], ["Be", 0.793, 0.2069, 0.572], ["Be", 0.5186, 0.8655, 0.8435], ["O", 0.339, 0.1968, 0.6939], ["Be", 0.9063, 0.3476, 0.6246], ["O", 0.3871, 0.0217, 0.7489], ["O", 0.9461, 0.7321, 0.9509], ["O", 0.7493, 0.1792, 0.9466], ["O", 0.5649, 0.3891, 0.5792], ["O", 0.6905, 0.6075, 0.9727], ["O", 0.5966, 0.9675, 0.6293], ["Be", 0.0357, 0.3298, 0.9244], ["Al", 0.6979, 0.9997, 0.6696], ["Al", 0.4049, 0.1759, 0.7507], ["O", 0.207, 0.3617, 0.5719], ["O", 0.3201, 0.4149, 0.7019], ["O", 0.8745, 0.6846, 0.7011], ["Be", 0.4662, 0.4787, 0.5562], ["Be", 0.5816, 0.0961, 0.5437], ["O", 0.6101, 0.9948, 0.7173], ["O", 0.834, 0.935, 0.8176], ["O", 0.885, 0.5516, 0.9037], ["O", 0.1036, 0.4305, 0.9091], ["O", 0.5669, 0.619, 0.7956], ["Be", 0.9646, 0.6047, 0.6826], ["O", 0.398, 0.421, 0.5124], ["O", 0.3548, 0.9421, 0.939], ["O", 0.1007, 0.2455, 0.697], ["Be", 0.2927, 0.6583, 0.7094], ["Be", 0.0566, 0.1741, 0.5241], ["O", 0.4482, 0.3799, 0.8927], ["O", 0.7581, 0.8283, 0.7503], ["Be", 0.5953, 0.6385, 0.6516], ["Be", 0.1243, 0.9457, 0.6549], ["O", 0.3429, 0.6667, 0.6643], ["Be", 0.6447, 0.7938, 0.7263], ["Al", 0.5954, 0.3544, 0.8803], ["Be", 0.0571, 0.4059, 0.7893], ["Be", 0.8496, 0.8202, 0.9421], ["Be", 0.2984, 0.9513, 0.7113], ["Be", 0.7812, 0.0244, 0.5261], ["O", 0.8676, 0.3339, 0.6761], ["Be", 0.6984, 0.7578, 0.5902], ["Al", 0.4961, 0.9503, 0.9174], ["O", 0.2424, 0.0708, 0.8178], ["O", 0.516, 0.5254, 0.6567], ["Be", 0.0964, 0.1409, 0.9356], ["Be", 0.6337, 0.4773, 0.6828], ["Al", 0.668, 0.1269, 0.7371], ["Be", 0.9514, 0.0069, 0.5796], ["O", 0.1575, 0.5763, 0.5805], ["Be", 0.9094, 0.223, 0.7831], ["O", 0.787, 0.8357, 0.8999], ["O", 0.1617, 0.6734, 0.7208], ["O", 0.4134, 0.7929, 0.8229], ["Al", 0.3172, 0.4688, 0.7536], ["O", 0.2267, 0.1819, 0.6231], ["O", 0.8133, 0.1557, 0.7585], ["O", 0.0268, 0.6501, 0.6427], ["Al", 0.4609, 0.7127, 0.7775], ["O", 0.1097, 0.0246, 0.9562], ["O", 0.6685, 0.0837, 0.5053], ["Be", 0.2213, 0.2362, 0.7186], ["Al", 0.9874, 0.3463, 0.7076], ["O", 0.6475, 0.7329, 0.6827], ["O", 0.608, 0.2053, 0.877], ["O", 0.2339, 0.8869, 0.7548], ["O", 0.3659, 0.3506, 0.9799], ["Be", 0.0835, 0.7646, 0.6501], ["Be", 0.8827, 0.8929, 0.8706], ["O", 0.4897, 0.9936, 0.8618], ["O", 0.9716, 0.8067, 0.8487], ["O", 0.9216, 0.3305, 0.8997], ["O", 0.1666, 0.4845, 0.7709], ["O", 0.5335, 0.5741, 0.5258], ["Be", 0.1733, 0.0453, 0.5356], ["O", 0.7228, 0.553, 0.6587], ["O", 0.979, 0.3234, 0.7658], ["O", 0.526, 0.8154, 0.747], ["O", 0.0228, 0.8592, 0.6784], ["Be", 0.5948, 0.6616, 0.5512], ["O", 0.8644, 0.3669, 0.9862], ["O", 0.0348, 0.0368, 0.5358], ["O", 0.0132, 0.2695, 0.6158], ["O", 0.4564, 0.6114, 0.8695], ["O", 0.8501, 0.8874, 0.985], ["Al", 0.3553, 0.4213, 0.8501], ["Be", 0.369, 0.7889, 0.6526], ["O", 0.1749, 0.8382, 0.6276], ["O", 0.0605, 0.2455, 0.9608], ["O", 0.3591, 0.6199, 0.7509], ["Be", 0.4901, 0.9305, 0.7253], ["O", 0.5474, 0.8162, 0.9006], ["Be", 0.1819, 0.0498, 0.8597], ["O", 0.7771, 0.2973, 0.5317], ["O", 0.2021, 0.7687, 0.5405], ["Be", 0.8943, 0.5325, 0.5568], ["O", 0.22, 0.0172, 0.6784], ["O", 0.7638, 0.511, 0.5711], ["Be", 0.748, 0.2729, 0.6586], ["O", 0.9675, 0.6578, 0.5611], ["Be", 0.7677, 0.6776, 0.6715], ["Al", 0.09, 0.1715, 0.6445], ["Al", 0.5378, 0.1193, 0.8366], ["O", 0.949, 0.9959, 0.8922], ["O", 0.1187, 0.6096, 0.4952], ["O", 0.2398, 0.5207, 0.8566], ["Be", 0.0394, 0.5727, 0.6015], ["Be", 0.9134, 0.7516, 0.5911], ["Be", 0.3434, 0.663, 0.9334], ["Be", 0.6752, 0.7918, 0.8782], ["Be", 0.899, 0.3521, 0.5244], ["O", 0.249, 0.3116, 0.8473], ["O", 0.548, 0.2219, 0.7367], ["O", 0.5867, 0.1688, 0.5843], ["Be", 0.1717, 0.5545, 0.905], ["O", 0.4052, 0.8919, 0.6835], ["Be", 0.1522, 0.5611, 0.8187], ["O", 0.0058, 0.286, 0.5335], ["Be", 0.6195, 0.1614, 0.9293], ["O", 0.3742, 0.5218, 0.5912], ["O", 0.8338, 0.0824, 0.566], ["O", 0.8443, 0.9276, 0.5013], ["O", 0.6489, 0.0852, 0.8], ["O", 0.8275, 0.9284, 0.6755], ["Be", 0.5779, 0.5884, 0.8463], ["Al", 0.8905, 0.8298, 0.7155], ["O", 0.6028, 0.67, 0.6018], ["O", 0.0191, 0.4962, 0.7064], ["Be", 0.071, 0.9713, 0.911], ["Al", 0.2634, 0.8503, 0.5816], ["Be", 0.7397, 0.5858, 0.6098], ["Be", 0.7081, 0.3888, 0.5734], ["Be", 0.5417, 0.0821, 0.6168], ["O", 0.3978, 0.833, 0.6067], ["O", 0.6255, 0.3469, 0.6657], ["O", 0.084, 0.6487, 0.8918], ["O", 0.5952, 0.0322, 0.9448], ["O", 0.616, 0.447, 0.837], ["Al", 0.8084, 0.3112, 0.9363], ["O", 0.9286, 0.8815, 0.5953], ["Be", 0.0731, 0.7283, 0.8527], ["Al", 0.7395, 0.5585, 0.919], ["Be", 0.7298, 0.8594, 0.7968], ["Be", 0.1152, 0.5529, 0.73], ["Be", 0.3759, 0.7125, 0.8593], ["Be", 0.2917, 0.2697, 0.5952], ["O", 0.2663, 0.9901, 0.5599], ["Be", 0.3999, 0.5689, 0.637], ["O", 0.3764, 0.2118, 0.5592], ["O", 0.9094, 0.1584, 0.8293], ["O", 0.4783, 0.0227, 0.5336], ["Be", 0.1564, 0.4017, 0.8616], ["Be", 0.966, 0.4531, 0.8813], ["O", 0.4128, 0.4344, 0.7962], ["O", 0.5283, 0.2446, 0.9525], ["Be", 0.9375, 0.9276, 0.6447], ["O", 0.7168, 0.1484, 0.6788], ["Be", 0.0613, 0.3481, 0.578], ["Be", 0.2869, 0.9869, 0.7825], ["Be", 0.9764, 0.1101, 0.8684], ["O", 0.4678, 0.6641, 0.9517], ["O", 0.6079, 0.4422, 0.7342], ["Be", 0.4573, 0.9329, 0.634], ["Al", 0.1326, 0.7793, 0.7616], ["O", 0.6998, 0.4092, 0.9183], ["Be", 0.2863, 0.2069, 0.8145], ["O", 0.3079, 0.7517, 0.8988], ["O", 0.1004, 0.1407, 0.8845], ["Be", 0.4333, 0.3272, 0.9377], ["Be", 0.9713, 0.6467, 0.9152], ["Be", 0.3048, 0.106, 0.6531], ["Be", 0.2498, 0.4899, 0.5792], ["Al", 0.7959, 0.0773, 0.8078], ["O", 0.4117, 0.0595, 0.6214], ["O", 0.9088, 0.4738, 0.5095], ["O", 0.9691, 0.4553, 0.5939], ["O", 0.0428, 0.4553, 0.8346], ["O", 0.4285, 0.1907, 0.8105], ["O", 0.1742, 0.9321, 0.8831], ["O", 0.2528, 0.5761, 0.9452], ["Al", 0.5586, 0.4741, 0.7851], ["Be", 0.5867, 0.3267, 0.7129], ["O", 0.6569, 0.6438, 0.8849], ["Be", 0.2763, 0.8753, 0.9047], ["O", 0.8016, 0.7116, 0.6155], ["Be", 0.3605, 0.3168, 0.6731], ["Be", 0.9387, 0.8553, 0.8053], ["O", 0.2678, 0.246, 0.7647], ["O", 0.7804, 0.2982, 0.6076], ["Be", 0.49, 0.2679, 0.5836], ["O", 0.6801, 0.7609, 0.54]]}, "structure_after_r2scan": {"lattice_angstrom": [[11.782, 0.0, 0.0], [0.0, 11.782, 0.0], [0.0, 0.0, 30.717]], "sites_fractional": [["Ga", 0.9775, 0.9792, 0.4769], ["In", 0.2837, 0.2825, 0.5032], ["Ga", 0.0137, 0.5113, 0.4681], ["In", 0.2275, 0.7331, 0.4749], ["Ga", 0.5144, 0.0082, 0.4729], ["In", 0.7238, 0.2293, 0.4698], ["Ga", 0.4832, 0.5017, 0.4736], ["In", 0.7657, 0.7657, 0.4816], ["As", 0.13, 0.3639, 0.4351], ["As", 0.3899, 0.1456, 0.4364], ["As", 0.1131, 0.8804, 0.43], ["As", 0.3813, 0.6343, 0.428], ["As", 0.6082, 0.3789, 0.4286], ["As", 0.8922, 0.1315, 0.43], ["As", 0.6144, 0.8655, 0.4307], ["As", 0.8845, 0.6385, 0.4289], ["Ga", 0.0109, 0.2577, 0.3837], ["In", 0.2594, 0.0135, 0.3867], ["Ga", 0.0012, 0.7547, 0.3814], ["In", 0.246, 0.4954, 0.3844], ["Ga", 0.4978, 0.2489, 0.3817], ["In", 0.7509, 0.9999, 0.3844], ["Ga", 0.5002, 0.7516, 0.3811], ["In", 0.7529, 0.5039, 0.384], ["As", 0.1151, 0.125, 0.3356], ["As", 0.385, 0.375, 0.3356], ["As", 0.1151, 0.625, 0.3356], ["As", 0.385, 0.875, 0.3356], ["As", 0.6151, 0.125, 0.3356], ["As", 0.885, 0.375, 0.3356], ["As", 0.6151, 0.625, 0.3356], ["As", 0.885, 0.875, 0.3356], ["Ga", 0.0, 0.0, 0.2877], ["In", 0.25, 0.25, 0.2877], ["Ga", 0.0, 0.5, 0.2877], ["In", 0.25, 0.75, 0.2877], ["Ga", 0.5, 0.0, 0.2877], ["In", 0.75, 0.25, 0.2877], ["Ga", 0.5, 0.5, 0.2877], ["In", 0.75, 0.75, 0.2877], ["As", 0.1151, 0.375, 0.2397], ["As", 0.385, 0.125, 0.2397], ["As", 0.1151, 0.875, 0.2397], ["As", 0.385, 0.625, 0.2397], ["As", 0.6151, 0.375, 0.2397], ["As", 0.885, 0.125, 0.2397], ["As", 0.6151, 0.875, 0.2397], ["As", 0.885, 0.625, 0.2397], ["Ga", 0.0, 0.25, 0.1918], ["In", 0.25, 0.0, 0.1918], ["Ga", 0.0, 0.75, 0.1918], ["In", 0.25, 0.5, 0.1918], ["Ga", 0.5, 0.25, 0.1918], ["In", 0.75, 0.0, 0.1918], ["Ga", 0.5, 0.75, 0.1918], ["In", 0.75, 0.5, 0.1918], ["As", 0.1151, 0.125, 0.1438], ["As", 0.385, 0.375, 0.1438], ["As", 0.1151, 0.625, 0.1438], ["As", 0.385, 0.875, 0.1438], ["As", 0.6151, 0.125, 0.1438], ["As", 0.885, 0.375, 0.1438], ["As", 0.6151, 0.625, 0.1438], ["As", 0.885, 0.875, 0.1438], ["Ga", 0.0035, 0.9973, 0.0948], ["In", 0.2503, 0.2467, 0.0952], ["Ga", 0.0047, 0.5008, 0.099], ["In", 0.2572, 0.7425, 0.0945], ["Ga", 0.5028, 0.987, 0.0928], ["In", 0.7562, 0.2405, 0.097], ["Ga", 0.502, 0.4964, 0.0992], ["In", 0.7431, 0.7579, 0.0952], ["As", 0.1177, 0.3841, 0.0495], ["As", 0.3786, 0.1101, 0.0459], ["As", 0.1212, 0.8691, 0.0453], ["As", 0.401, 0.6136, 0.048], ["As", 0.6122, 0.3674, 0.0531], ["As", 0.8807, 0.1137, 0.0463], ["As", 0.6177, 0.8693, 0.0382], ["As", 0.892, 0.6299, 0.0545], ["Ga", 0.9805, 0.268, 0.0106], ["In", 0.2565, 0.9832, 0.9912], ["Ga", 0.9627, 0.78, 0.0051], ["In", 0.2733, 0.4797, 0.0003], ["Ga", 0.4821, 0.257, 0.0076], ["In", 0.7405, 0.018, 0.9856], ["Ga", 0.5588, 0.681, 0.9959], ["In", 0.7665, 0.4868, 0.0157], ["Be", 0.3736, 0.0608, 0.5649], ["O", 0.9916, 0.8212, 0.759], ["Be", 0.5309, 0.6698, 0.9039], ["O", 0.029, 0.0223, 0.6291], ["O", 0.6426, 0.8202, 0.8284], ["Be", 0.529, 0.3887, 0.629], ["Be", 0.1082, 0.6482, 0.5423], ["O", 0.1768, 0.1436, 0.5046], ["O", 0.1371, 0.678, 0.8075], ["O", 0.4174, 0.3058, 0.6264], ["Be", 0.7956, 0.1958, 0.5696], ["Be", 0.5189, 0.8563, 0.8394], ["O", 0.3401, 0.1852, 0.6917], ["Be", 0.9082, 0.3317, 0.6224], ["O", 0.3873, 0.0081, 0.7467], ["O", 0.9501, 0.7249, 0.9483], ["O", 0.751, 0.1686, 0.9445], ["O", 0.5647, 0.3779, 0.5769], ["O", 0.6941, 0.5997, 0.9695], ["O", 0.5961, 0.9539, 0.627], ["Be", 0.0367, 0.3184, 0.9234], ["Al", 0.6986, 0.9861, 0.6671], ["Al", 0.4054, 0.1625, 0.7487], ["O", 0.2066, 0.3509, 0.5699], ["O", 0.321, 0.405, 0.6995], ["O", 0.8767, 0.6711, 0.6987], ["Be", 0.4674, 0.4693, 0.5544], ["Be", 0.5786, 0.0849, 0.5424], ["O", 0.6102, 0.981, 0.7146], ["O", 0.8347, 0.9224, 0.815], ["O", 0.8875, 0.541, 0.9016], ["O", 0.1067, 0.4172, 0.9076], ["O", 0.5671, 0.6062, 0.7928], ["Be", 0.9664, 0.5903, 0.6804], ["O", 0.3979, 0.4125, 0.5098], ["O", 0.3562, 0.9313, 0.9371], ["O", 0.1005, 0.2324, 0.694], ["Be", 0.2934, 0.6459, 0.707], ["Be", 0.0567, 0.1656, 0.5208], ["O", 0.4494, 0.3676, 0.8901], ["O", 0.7589, 0.8148, 0.7482], ["Be", 0.594, 0.6281, 0.6496], ["Be", 0.1257, 0.9332, 0.655], ["O", 0.3412, 0.6556, 0.6616], ["Be", 0.6452, 0.7808, 0.7243], ["Al", 0.5969, 0.3426, 0.8781], ["Be", 0.0587, 0.3914, 0.7878], ["Be", 0.8501, 0.8096, 0.9399], ["Be", 0.2981, 0.9404, 0.7096], ["Be", 0.779, 0.0152, 0.5237], ["O", 0.8706, 0.3184, 0.6736], ["Be", 0.6985, 0.7478, 0.5893], ["Al", 0.4986, 0.9378, 0.9156], ["O", 0.2424, 0.0553, 0.8163], ["O", 0.5166, 0.5144, 0.6543], ["Be", 0.0959, 0.1282, 0.9345], ["Be", 0.6356, 0.4642, 0.6807], ["Al", 0.6682, 0.1126, 0.735], ["Be", 0.9521, 0.9954, 0.5774], ["O", 0.1578, 0.5653, 0.5767], ["Be", 0.9099, 0.2094, 0.7814], ["O", 0.7882, 0.8236, 0.8974], ["O", 0.1609, 0.6604, 0.7179], ["O", 0.414, 0.7826, 0.8202], ["Al", 0.3185, 0.457, 0.7514], ["O", 0.2273, 0.1707, 0.6209], ["O", 0.8133, 0.1433, 0.7566], ["O", 0.0317, 0.6353, 0.641], ["Al", 0.4615, 0.7004, 0.7751], ["O", 0.1096, 0.0115, 0.9546], ["O", 0.6655, 0.075, 0.5034], ["Be", 0.2197, 0.2174, 0.7164], ["Al", 0.9879, 0.3326, 0.7063], ["O", 0.6492, 0.7196, 0.6809], ["O", 0.6087, 0.1933, 0.8748], ["O", 0.2334, 0.8738, 0.7525], ["O", 0.3701, 0.3452, 0.9781], ["Be", 0.0914, 0.7472, 0.6513], ["Be", 0.8842, 0.8796, 0.8683], ["O", 0.4909, 0.9804, 0.8597], ["O", 0.9719, 0.7925, 0.8459], ["O", 0.923, 0.3195, 0.8983], ["O", 0.1675, 0.4714, 0.7689], ["O", 0.5341, 0.566, 0.5242], ["Be", 0.1718, 0.0366, 0.5326], ["O", 0.725, 0.5392, 0.6567], ["O", 0.981, 0.3087, 0.7641], ["O", 0.5255, 0.8022, 0.744], ["O", 0.0245, 0.845, 0.6756], ["Be", 0.5941, 0.6545, 0.5498], ["O", 0.8649, 0.359, 0.9844], ["O", 0.0342, 0.029, 0.5335], ["O", 0.0122, 0.2519, 0.6112], ["O", 0.4588, 0.6022, 0.8669], ["O", 0.8491, 0.8777, 0.9826], ["Al", 0.356, 0.4047, 0.8473], ["Be", 0.3468, 0.7821, 0.6483], ["O", 0.1903, 0.8215, 0.6307], ["O", 0.0603, 0.2331, 0.9596], ["O", 0.3594, 0.6081, 0.7484], ["Be", 0.4894, 0.9165, 0.7221], ["O", 0.5517, 0.8038, 0.9005], ["Be", 0.1815, 0.036, 0.8582], ["O", 0.7783, 0.2863, 0.5297], ["O", 0.1915, 0.764, 0.5394], ["Be", 0.8944, 0.5203, 0.555], ["O", 0.2182, 0.0088, 0.6777], ["O", 0.7643, 0.499, 0.5694], ["Be", 0.7495, 0.2587, 0.6564], ["O", 0.9665, 0.6448, 0.5592], ["Be", 0.7685, 0.6629, 0.6703], ["Al", 0.09, 0.1584, 0.6418], ["Al", 0.5383, 0.1068, 0.8347], ["O", 0.9501, 0.9822, 0.8899], ["O", 0.1173, 0.6053, 0.4923], ["O", 0.2419, 0.5057, 0.8543], ["Be", 0.041, 0.56, 0.5991], ["Be", 0.9134, 0.7392, 0.5892], ["Be", 0.3452, 0.6509, 0.9313], ["Be", 0.6754, 0.7803, 0.8761], ["Be", 0.899, 0.3418, 0.5211], ["O", 0.2488, 0.2968, 0.8448], ["O", 0.5487, 0.2083, 0.7342], ["O", 0.5841, 0.1565, 0.583], ["Be", 0.1737, 0.5418, 0.9033], ["O", 0.4009, 0.8803, 0.6806], ["Be", 0.156, 0.5483, 0.8167], ["O", 0.0074, 0.2782, 0.5293], ["Be", 0.6207, 0.1508, 0.9274], ["O", 0.3744, 0.5115, 0.5889], ["O", 0.8331, 0.0706, 0.5637], ["O", 0.8422, 0.9219, 0.4974], ["O", 0.6487, 0.0709, 0.7977], ["O", 0.8291, 0.9153, 0.6727], ["Be", 0.5786, 0.5769, 0.8437], ["Al", 0.8913, 0.8165, 0.7133], ["O", 0.6036, 0.6591, 0.6001], ["O", 0.0189, 0.4826, 0.7049], ["Be", 0.0712, 0.9574, 0.9097], ["Al", 0.2607, 0.8427, 0.5795], ["Be", 0.7418, 0.574, 0.608], ["Be", 0.7083, 0.3773, 0.5722], ["Be", 0.541, 0.0691, 0.6156], ["O", 0.3958, 0.8218, 0.6029], ["O", 0.6259, 0.3343, 0.6631], ["O", 0.0857, 0.6353, 0.8892], ["O", 0.5961, 0.0222, 0.9425], ["O", 0.6166, 0.4336, 0.8343], ["Al", 0.8091, 0.3014, 0.9347], ["O", 0.931, 0.8687, 0.5922], ["Be", 0.0739, 0.7148, 0.8502], ["Al", 0.7416, 0.5478, 0.9162], ["Be", 0.7299, 0.8476, 0.7946], ["Be", 0.1154, 0.5391, 0.7283], ["Be", 0.3784, 0.7028, 0.8572], ["Be", 0.2907, 0.2592, 0.5931], ["O", 0.2632, 0.9818, 0.5578], ["Be", 0.4002, 0.5588, 0.6349], ["O", 0.3757, 0.2021, 0.5571], ["O", 0.9095, 0.1453, 0.8275], ["O", 0.4753, 0.0125, 0.5312], ["Be", 0.1573, 0.3873, 0.86], ["Be", 0.9672, 0.4408, 0.8792], ["O", 0.4135, 0.4205, 0.7935], ["O", 0.5311, 0.2364, 0.9508], ["Be", 0.9398, 0.9131, 0.6421], ["O", 0.7174, 0.1347, 0.6763], ["Be", 0.0614, 0.3363, 0.5755], ["Be", 0.2875, 0.9721, 0.7807], ["Be", 0.9767, 0.0975, 0.8668], ["O", 0.4702, 0.6478, 0.9493], ["O", 0.6093, 0.4288, 0.7317], ["Be", 0.4557, 0.9178, 0.6318], ["Al", 0.133, 0.7657, 0.7595], ["O", 0.701, 0.3988, 0.9158], ["Be", 0.2854, 0.1916, 0.8123], ["O", 0.3106, 0.7407, 0.8969], ["O", 0.1006, 0.1275, 0.8832], ["Be", 0.4362, 0.3194, 0.936], ["Be", 0.9736, 0.6366, 0.9133], ["Be", 0.3051, 0.0951, 0.6513], ["Be", 0.2502, 0.4793, 0.5769], ["Al", 0.7957, 0.0649, 0.8059], ["O", 0.4107, 0.0465, 0.6192], ["O", 0.9062, 0.4644, 0.5069], ["O", 0.9713, 0.442, 0.5917], ["O", 0.0436, 0.4401, 0.833], ["O", 0.4287, 0.1767, 0.8082], ["O", 0.1741, 0.9183, 0.8817], ["O", 0.2536, 0.5659, 0.9434], ["Al", 0.5601, 0.4612, 0.7826], ["Be", 0.5874, 0.3131, 0.7104], ["O", 0.659, 0.6315, 0.8817], ["Be", 0.2775, 0.8636, 0.9033], ["O", 0.8025, 0.6999, 0.6136], ["Be", 0.3594, 0.3057, 0.6713], ["Be", 0.9389, 0.8418, 0.8027], ["O", 0.2656, 0.228, 0.7624], ["O", 0.7807, 0.2855, 0.6055], ["Be", 0.4884, 0.2562, 0.5823], ["O", 0.6796, 0.7544, 0.5388]]}, "definitions": "The barrier for holes is the channel's valence edge less the insulator's, and that for electrons is the insulator's conduction edge less the channel's. By our own rule, the glass's valence edge passes over one filled level for every 20 anions, which in oxides usually puts it 0.2 to 0.7 eV under the highest, and with nitrogen can put it further. Its conduction edge passes over up to as many empty levels that are spread over fewer than ten atoms.", "run_times": ["r²SCAN and HSE06 on the channel's crystal in our DFT code (8 atoms): 279 s on 16 vCPUs (AMD EPYC).", "melt, quench and vibrations of the glass with PET-MAD, 6 runs (147 atoms): 2,526 to 6,368 s each on 4 vCPUs (AMD EPYC).", "r²SCAN relaxation of the glass in our DFT code, 6 runs (147 atoms): 114 to 233 s each on 16 vCPUs (AMD EPYC).", "levels of the glass in our DFT code, once with HSE06 and twice with dielectric-dependent PBE0, 6 runs (147 atoms): 139 to 283 s each on 16 vCPUs (AMD EPYC, Intel Xeon).", "melt and quench of the insulator on the channel with PET-MAD, 10 runs (289 atoms): 816 to 2,009 s each on 16 vCPUs (AMD EPYC, Intel Xeon).", "r²SCAN relaxation of the stack in our DFT code, 10 runs (289 atoms): 295 to 456 s each on 16 vCPUs (Intel Xeon)."]}